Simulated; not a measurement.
{"film": "amorphous In–Zn oxide (In:Zn = 1:5)", "defect": "one added H", "method": "Plane-wave PAW DFT in VASP 6.6.1, with the potentials In_d, Ga_d_GW, Zn, O and H, at 450 eV, in a periodic amorphous cell of about 72 metal atoms, made self-consistent at the one k-point (¼, ¼, ¼). Each run begins with a rough one in PBEsol, which in a charged cell gives a BRMIX warning, as it starts from neutral atoms. Every run is a single point at a structure that r²SCAN relaxed in our DFT code, in a cell that a learned potential had quenched. A defect's structure is a minimum from a search about one site. It needn't be the lowest there, nor its charge the stable one. The cell has one defect for about 100 O, and a uniform background cancels any charge. Its O are matched to the perfect film's by the least movement, which also names any vacant site, and a distance from the defect is from the nearest of that site and its H. r²SCAN and LAK are meta-GGAs, and HSE06 is a screened hybrid. A quadrupole coupling, as NMR sees it, is C_Q = eQV_zz/h, where V_zz is the largest principal value in size of the electric field gradient at the nucleus, with the atoms at rest and no spin. η is that tensor's asymmetry, from 0 to 1, and near 1 the sign of C_Q means little. Q is 2.85783 for ²H, −25.58 for ¹⁷O, 772 for ¹¹⁵In, 107 for ⁷¹Ga and 122 for ⁶⁷Zn, in mb (Pyykkö, Mol. Phys. 116, 1328, 2018), the last good to 8%. The cores are frozen, so their polarisation is left out. The atoms described are any H, any hydroxyl's O, the nearest metal to any H on metal and, where electrons are trapped, the nearby metal or pair of metals whose spheres gain most s electrons in r²SCAN. Beside an H, those must also match the metals that hold the electrons in our DFT code. If that leaves no O or no metal, the most changed one is added, which is that within 4 Å whose 1s level the defect moves most, up or down. In, Ga and Zn count as bonded to O within 2.65, 2.35 and 2.5 Å, and to H within 2.45, 2.2 and 2.25, and H to O within 1.3.", "film's_making": "The film is modelled by 6 cubic, periodic and stoichiometric cells of 150 atoms, with no surface and no hydrogen of their own. A learned potential cooled each from a melt, at 30 K/ps from 1,900 to 700 K, at no pressure. Most compositions were cooled more slowly, but those like this one then tend to crystallise. 2 more of this film's cells were dropped for beginning to crystallise. r²SCAN relaxed the cells to zero pressure, though a cube keeps a shear stress of about 1 GPa, and aged them: it put a vacancy (neutral, and +2) or a proton at each O, or a hydride beside each metal atom, relaxed, undid that and relaxed again, and kept any form that was over 0.04 eV lower with no O–O or metal–metal bond. A wider search can still find lower ones. A sputtered or ALD film isn't made so, and its structure may differ.", "known_errors": "Against PySCF's r²SCAN with all electrons in 11 small molecules, the gradients at In, Ga and Zn were on average 10 to 12% too small with the usual potentials, and 2 to 4% with semicore ones, which free the next s and p shells. With either they were about 4% too small at O, and 3% too large at H. In four cells of amorphous InGaZnO₄, semicore potentials raised In's by 10%, Ga's by 9% and Zn's by 4%. No value here is corrected for that. In five defects' cells with the usual potentials, a cutoff of 600 eV or four k-points moved an element's in r²SCAN by under 1% on average. No larger cell was tried, and no second code has repeated a film.", "lab_check": "Against seven measured couplings of Zn, Ga and O in crystalline oxides and hydroxides, r²SCAN's median miss was 20%, which misses our bar of 15%, LAK's 20% and HSE06's 18%. r²SCAN's were 20 to 26% too small at three Ga, 43% at the one Zn, and up to 17% too large at three O. With semicore potentials, which we tried afterwards, its median miss was 18%. We found none at In or H, or in a film.", "series": "Quadrupole couplings: added H atoms in amorphous In–Zn oxide (In:Zn = 1:5)", "cell": {"name": "cell 1, site 141", "atoms_with_no_defect": "In12 Zn60 O78", "side_Å": 12.31, "film's_density_g/cm³": 5.92}, "charge": "−1", "hydrogen_is": "a hydroxyl", "atoms_within_4_Å_of_the_defect_or_described_below,_by_their_numbers_in_this_cell,_xyz_in_Å": "H 150: 0.00 0.00 0.00; O 133: -0.95 -0.19 -0.23; O 123: 1.47 0.43 0.58; Zn 38: -1.41 -1.69 0.93; Zn 63: 0.72 0.71 2.30; In 2: -1.78 1.89 -0.20; Zn 54: 2.58 -0.58 -0.62; O 140: -0.88 1.86 1.80; In 7: 1.79 2.27 -0.35; O 141: -0.16 2.95 -1.05; O 112: 2.25 1.01 -1.95; O 89: -0.03 -3.04 1.42; O 145: -2.03 -1.01 2.71; Zn 60: 0.89 -3.47 -0.27; Zn 26: -2.59 0.94 2.32; O 137: -2.27 -1.49 -2.38; Zn 24: -0.51 -2.04 -2.96; O 116: 2.50 -2.50 -0.94; O 94: 0.93 -0.80 3.45; O 115: -3.33 1.47 -1.63; Zn 52: -4.17 0.76 0.41", "about_this_form": ["In r²SCAN this form's highest filled level lies over the conduction edge or within 0.3 eV of it, so in a larger cell the band may take its electrons.", "Its H is bonded as at charge +1, and metals nearby trap the two further electrons. Except in Ga-rich films with no In, such forms nearly always lie over their site's form at +1 in HSE06, even with the Fermi level at the conduction edge."], "nuclei": [{"nucleus": "²H of atom 150", "is": "a hydroxyl's H", "neighbours_(and_how_many_O_each_metal_has)": "nearest O at 0.996 and 1.63 Å; its O has Zn at 1.95 Å (4 O), In at 2.23 Å (5 O)", "C_Q_MHz": {"r²SCAN": 0.199, "LAK": 0.197, "HSE06": 0.2}, "η": {"r²SCAN": 0.09, "LAK": 0.1, "HSE06": 0.1}}, {"nucleus": "¹⁷O of atom 133", "is": "a hydroxyl's O", "neighbours_(and_how_many_O_each_metal_has)": "Zn at 1.95 Å (4 O), In at 2.23 Å (5 O); H at 0.996 Å", "from_the_defect_Å": 1.0, "in_the_perfect_film": "Zn at 1.94 Å (4 O), Zn at 1.98 Å (4 O), Zn at 2.09 Å (4 O), In at 2.17 Å (5 O)", "moved_from_there_Å": 1.86, "in_the_perfect_film_in_r²SCAN": {"C_Q_MHz": -2.92, "η": 0.5}, "C_Q_MHz": {"r²SCAN": 5.86, "LAK": 5.79, "HSE06": 6.01}, "η": {"r²SCAN": 0.32, "LAK": 0.43, "HSE06": 0.31}}, {"nucleus": "⁶⁷Zn of atom 52", "is": "a metal with a share of the trapped electrons", "neighbours": "O at 1.91, 1.97 and 2.32 Å; nearest metal Zn at 2.48 Å", "from_the_defect_Å": 4.25, "in_the_perfect_film": "O at 1.87, 1.94, 1.94 and 2.08 Å; nearest metal Zn at 2.68 Å", "moved_from_there_Å": 0.53, "s_electrons_gained_in_r²SCAN": 0.09, "in_the_perfect_film_in_r²SCAN": {"C_Q_MHz": 26.6, "η": 0.18}, "C_Q_MHz": {"r²SCAN": 32.3, "LAK": 33.5, "HSE06": 33.7}, "η": {"r²SCAN": 0.37, "LAK": 0.4, "HSE06": 0.43}}, {"nucleus": "⁶⁷Zn of atom 26", "is": "a metal with a share of the trapped electrons", "neighbours": "O at 1.96, 2.01 and 2.06 Å; nearest metal Zn at 2.48 Å", "from_the_defect_Å": 3.6, "in_the_perfect_film": "O at 1.92, 1.98, 1.98 and 2.01 Å; nearest metal Zn at 2.96 Å", "moved_from_there_Å": 0.48, "s_electrons_gained_in_r²SCAN": 0.05, "in_the_perfect_film_in_r²SCAN": {"C_Q_MHz": 31.0, "η": 0.43}, "C_Q_MHz": {"r²SCAN": -10.6, "LAK": -11.6, "HSE06": -11.6}, "η": {"r²SCAN": 0.22, "LAK": 0.14, "HSE06": 0.13}}], "other_atoms_within_4_Å": {"columns": "the atom (and its neighbours), its distance from the defect in Å, C_Q in MHz in the perfect film in r²SCAN, the same here in r²SCAN, LAK and HSE06, and η here in r²SCAN", "rows": ["O 123 (InZn2) 1.63 3.78 3.94 3.66 4.12 0.52", "Zn 38 (4 O) 2.39 28.5 15.6 15.7 15.7 0.70", "Zn 63 (4 O) 2.52 30.2 23.0 23.5 23.5 0.27", "In 2 (5 O) 2.60 288 183 183 191 0.62", "Zn 54 (4 O) 2.71 29.8 28.1 28.7 28.6 0.18", "O 140 (InZn3) 2.74 2.49 2.33 2.24 2.40 0.63", "In 7 (5 O) 2.91 -165 -165 -163 -177 0.82", "O 141 (In3) 3.13 3.40 3.78 3.56 3.98 0.35", "O 112 (In2Zn2) 3.14 -2.31 -2.35 -2.18 -2.59 0.67", "O 89 (InZn3) 3.35 -2.03 -2.26 -2.17 -2.37 0.22", "O 145 (Zn4) 3.53 -1.17 -0.93 -0.89 -0.97 0.58", "Zn 60 (4 O) 3.59 19.3 19.0 19.4 19.5 0.61", "O 137 (InZn3, was InZn2) 3.61 3.89 4.14 3.96 4.23 0.26", "Zn 24 (4 O) 3.63 -17.4 -19.3 -19.6 -20.1 0.79", "O 116 (In2Zn2) 3.66 2.53 2.62 2.54 2.69 0.77", "O 94 (InZn2) 3.67 3.50 3.78 3.60 3.93 0.73", "O 115 (In2Zn2) 3.99 3.40 4.16 3.91 4.42 0.73"]}, "run_times": ["r²SCAN ground state, with core levels and field gradients, in VASP, 2 runs (150 to 151 atoms): 372 to 479 s each on 16 vCPUs (AMD EPYC, Intel Xeon).", "LAK ground state, with core levels and field gradients, in VASP (151 atoms): 727 s on 16 vCPUs (AMD EPYC).", "HSE06 ground state, with core levels and field gradients, in VASP (151 atoms): 2,362 s on 16 vCPUs (Intel Xeon)."]}